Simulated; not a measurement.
{"formula": "MgGa2S4", "space_group": "I-4", "property": "piezoelectric response", "method": {"name": "r²SCAN, from the Berry phases and stresses of strained cells, the Born charges and the vibrations at Γ, at 0 K", "program": "dft", "known_error": "In our tests of r²SCAN on three crystals like wurtzite, d₃₃ was 2 to 20% from the measured one, and a soft crystal's coefficients, or those whose electrons' and atoms' parts largely cancel, can be much further off."}, "notes": ["The coefficients are the independent ones of one domain, in Voigt's notation, with x along a and y in the plane of a and b. e is for a held strain, and d for a free crystal. Both change sign in the inverted crystal.", "The remaining notes are on the crystal's structure and ground state.", "The gap in r²SCAN is typically 20 to 30% too narrow, by our tests."], "caution": "Some of these results are doubtful; see the notes after them.", "values": {"largest_longitudinal_e_C_per_m2": 0.22, "largest_longitudinal_d_pC_per_N": 3.5, "largest_shear_d_pC_per_N": 9.8, "size_of_hydrostatic_d_pC_per_N": 0.0, "largest_longitudinal_g_mV_m_per_N": 50.0, "largest_thickness_coupling_k2_percent": 0.8, "largest_shear_thickness_coupling_k2_percent": 1.9, "largest_clamped_film_e31f_C_per_m2": 0.27, "largest_harvesting_figure_GPa": 0.98, "e_C_per_m2": {"e14": -0.16, "e15": -0.02, "e31": -0.05, "e36": -0.26}, "d_pC_per_N": {"d14": -4.2, "d15": -0.5, "d31": -2.0, "d36": -9.0}, "elastic_constants_GPa": {"C11": 63.4, "C12": 28.5, "C13": 37.8, "C33": 62.7, "C44": 37.1, "C66": 30.6, "C16": -2.7}}, "structure": {"cell": {"a": 5.519, "c": 10.216}, "sites": [["Mg", "2a", 0, 0, 0], ["Ga", "2b", 0, 0, 0.5], ["Ga", "2c", 0, 0.5, 0.25], ["S", "8g", 0.2345, 0.239, 0.3682]], "relaxed_in": "r²SCAN", "starting_structure": "a calculated one from the Alexandria database"}, "ground_state": {"method": "r²SCAN", "program": "dft", "energy_above_hull_meV_per_atom": 6, "magnetic_order": "none"}, "notes_on_the_results": {"notes": ["The longitudinal e is largest in size along (x, y, z) = (0.62, 0.54, 0.58), at −0.22 C/m². Of that, +0.56 comes from the electrons with the atoms held, and −0.78 from the atoms' shifts, to which the vibration at 338 cm⁻¹ (57% S, 23% Mg and 19% Ga, by kinetic energy) gives −0.50.", "A plate's most nearly longitudinal thickness vibration has a coupling k² of up to 0.8%, with the plate's normal along (x, y, z) = (0.64, 0.53, 0.55). Along it, the static permittivity with the cell held is 7.7, and the stiffness against stretching is 90 GPa. A shear thickness vibration's k² is up to 1.9%, with the normal along (x, y, z) = (0.07, 0.73, 0.68). Its motion is along (x, y, z) = (0.99, −0.06, −0.09), with an e of 0.21 C/m² in size and a stiffness at zero field of 33.0 GPa. The static permittivity along that normal is 7.8.", "In a film that its substrate holds in the plane, the transverse coefficient e₃₁,f, which is the charge on its faces for a stretch in the plane, is up to 0.27 C/m² in size, with the film's normal along c. With that normal, e₃₁,f is −0.27 C/m² for a stretch along (x, y, z) = (0.77, 0.64, 0.00), against +0.27 for one across that. Of the −0.27, +0.52 comes from the electrons with the atoms held, and −0.79 from the atoms' shifts, to which the vibration at 340 cm⁻¹ (74% S and 16% Ga, by kinetic energy) gives −0.73. The harvesting figure e₃₁,f²/ε is up to 0.98 GPa, with the normal along c, where the film's relative permittivity is 8.2.", "In size, the largest longitudinal d is 3.5 pC/N, along (x, y, z) = (0.65, 0.49, 0.58). The largest voltage coefficient g of a plate with electrodes on its faces, which is d over the free crystal's permittivity, both along its normal, is 50.0 mV m/N, along (x, y, z) = (0.66, 0.50, 0.56). The largest shear coefficient of any cut is 9.8 pC/N in size, with the field along c, and the shear in the plane normal to the field. The crystal isn't polar, so an equal pressure on all sides gives no polarisation.", "The electrons' and the atoms' parts largely cancel, so e and the figures that follow from it are rough.", "The remaining notes are on the crystal's structure and ground state.", "The crystal lies 6 meV per atom above another structure of this formula, one from the Materials Project in space group C2/c."]}, "run_times": {"this_property": ["r²SCAN DFPT Γ-point phonons, permittivity and Born charges with their ground state (7 atoms, 4×4×4 k-mesh, further k-points of its own for the field's response): 22 s on 16 vCPUs (Intel Xeon).", "r²SCAN single point with Berry-phase polarisation, 5 runs (7 atoms, 5×5×5 k-mesh): 4 to 11 s each on 4 vCPUs (AMD EPYC), summing to 41 s.", "Together these used 8.6 vCPU-minutes."]}}